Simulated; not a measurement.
{"property": "segregation of a dopant, solute or vacancy to a planar fault", "host": "Re", "host_structure": "hcp", "fault": "I2 stacking fault on (0 0 0 1)", "guest": "La on a site of Re", "series": ["Guests on sites of Re at the I2 stacking fault on (0 0 0 1) in hcp Re"], "definition": "A segregation energy is that of the cell with the guest at a site, less that with it at the reference, 12.3 Å from the fault's middle. A negative one means that the fault binds the guest.", "method": "r²SCAN, with plane waves and PAW, in a fixed periodic cell of 144 sites, in which the faults lie 27 Å apart and the guest 9.6 Å from its images. The learned potential PET-MAD, which knows no charge, relaxed 15 starts, with the guest or its neighbours pushed off each site. r²SCAN relaxed every atom, from each ideal site, keeping each start's symmetry. The plane waves faded out smoothly about a cutoff of 420 eV, with Gaussian smearing of 0.2 eV, and energies are taken to zero width. It was relaxed on 4×4×1 k-points, and its energy is on 7×7×2. The DFT code's search for lower electronic states ran on each final structure, on the coarser mesh, and included magnetic ones. PBEsol and RPBE repeated the main sites as single points on r²SCAN's structures, at 330 and 330 eV. The structures were scaled by 0.997 for PBEsol and 1.009 for RPBE, which brings the pure host to that functional's own volume. There is no spin–orbit coupling, and no vibration or temperature. Neighbours are listed out to 3.34 Å, or to 1.22 times the nearest one's distance if that is more.", "known_errors": "No segregation energy has been checked directly. The changes that they imply in an intrinsic fault's energy missed their check against four measured alloys of Cu and Ag, with 5 to 10% of solute: all fell, as measured, but the median error was 75% (8 mJ/m²), and the three of Cu fell too far. Wider or longer cells, or denser k-meshes, moved the energies of ten substitutional solutes in nonmagnetic elemental metals by 0.005 eV (5%) on average, and at most by 0.02. Larger cells weren't tried in compounds. A search with three times the starts and no symmetry changed one of 13 cases drawn at random, none of them an interstitial, by over 0.01 eV. That was Ni in TiN, by 0.06, which can leave its site in several directions. A metal's expansion is an estimate, corrected by the finer mesh's stress and a guessed stiffness, and can differ by 0.05 Å from its relaxed structure's.", "doubts": ["Some of these results are doubtful; see the notes after them."], "segregation_energy_on_the_site_nearest_the_fault's_middle_eV": {"r2SCAN": -0.483, "PBEsol": -0.397, "RPBE": -0.481}, "agreement": "The methods agree on the sign. They span 0.086, or 19% of their mean size.", "sites": [{"height_ang": -1.11, "segregation_energy_eV": {"r2SCAN": -0.483, "PBEsol": -0.397, "RPBE": -0.481}, "r2SCAN": {"without_the_guest": {"stacking": "cubic", "neighbours_ang": "3 Re at 2.731, 9 Re at 2.759", "bader_charge_e": -0.03}, "neighbours_ang": "5 Re at 2.921, 4 Re at 2.929, 3 Re at 2.964", "move_off_the_site_ang": 0.05, "bader_charge_e": 0.94, "segregation_on_the_coarser_mesh_eV": -0.442}}, {"height_ang": -3.36, "segregation_energy_eV": {"r2SCAN": -0.394, "PBEsol": -0.348, "RPBE": -0.379}, "r2SCAN": {"without_the_guest": {"stacking": "hexagonal", "neighbours_ang": "3 Re at 2.728, 9 Re at 2.759", "bader_charge_e": 0.03}, "neighbours_ang": "6 Re at 2.880, 3 Re at 2.939, 3 Re at 2.944", "move_off_the_site_ang": 0.03, "bader_charge_e": 0.87, "segregation_on_the_coarser_mesh_eV": -0.415}}, {"height_ang": -5.58, "segregation_energy_eV": {"r2SCAN": 0.121}, "r2SCAN": {"without_the_guest": {"stacking": "hexagonal", "neighbours_ang": "3 Re at 2.728, 3 Re at 2.749, 6 Re at 2.759", "bader_charge_e": 0.0}, "neighbours_ang": "3 Re at 2.861, 6 Re at 2.882, 3 Re at 2.940", "move_off_the_site_ang": 0.08, "bader_charge_e": 0.79, "segregation_on_the_coarser_mesh_eV": 0.151}}, {"height_ang": -10.04, "segregation_energy_eV": {"r2SCAN": 0.042}, "r2SCAN": {"without_the_guest": {"stacking": "hexagonal", "neighbours_ang": "3 Re at 2.735, 3 Re at 2.747, 6 Re at 2.759", "bader_charge_e": 0.0}, "neighbours_ang": "4 Re at 2.878, 2 Re at 2.883, 1 Re at 2.901, 2 Re at 2.908, 1 Re at 2.917, 2 Re at 2.922", "move_off_the_site_ang": 0.02, "bader_charge_e": 0.79, "segregation_on_the_coarser_mesh_eV": 0.043}}, {"height_ang": -12.28, "role": "the reference", "stands_at_eV": 0.0, "r2SCAN": {"without_the_guest": {"stacking": "hexagonal", "neighbours_ang": "3 Re at 2.735, 3 Re at 2.747, 6 Re at 2.759", "bader_charge_e": 0.0}, "neighbours_ang": "4 Re at 2.877, 2 Re at 2.883, 1 Re at 2.906, 3 Re at 2.913, 2 Re at 2.919", "move_off_the_site_ang": 0.01, "bader_charge_e": 0.79}}], "change_in_the_fault's_energy_for_each_percent_of_those_sites_mJ_per_m2": {"about": "It's an estimate for dilute guests spread at random, with no segregation. One part sums the energies on the 6 atomic planes of Re nearest the fault, and is uncertain by about 6.1, from the reference alone. The other is from the clean fault's energies in the DFT code under biaxial strains of ±2%, as each per cent changes the lattice by +0.262%, taken as alike along all axes.", "r2SCAN": -37.6, "its_parts": {"from_the_sites": -36.7, "from_the_lattice": -0.8}}, "relaxation_volume_at_the_reference_from_the_cell's_pressure_r2SCAN_ang3": 11.6, "clean_fault_r2SCAN": {"energy_mJ_per_m2": 201, "expansion_along_the_normal_ang": 0.01, "volume_for_each_site_ang3": 14.71}, "perfect_crystal_r2SCAN": {"space_group": "P6_3/mmc (194)", "unstrained_cell_to_which_the_indices_refer": {"a_ang": 2.759, "b_ang": 2.759, "c_ang": 4.461, "alpha": 90.0, "beta": 90.0, "gamma": 120.0}, "bulk_modulus_at_fixed_shape_and_sites_GPa": 387}, "structures_r2SCAN": {"about": "The atoms are those nearest the guest, in Å from it, with z along the fault's normal.", "cell_ang": [[8.276, -4.778, 0.0], [0.0, 9.557, 0.0], [-1.379, -0.796, 26.776]], "at_a_height_of_-1.11_ang": ["La 0.000 0.000 0.000", "Re 0.003 -1.708 2.367", "Re -1.478 0.857 2.367", "Re 1.483 0.856 2.367", "Re 1.453 -2.535 -0.069", "Re -1.469 2.526 -0.069", "Re 1.473 2.531 -0.070", "Re 2.928 0.010 -0.070", "Re -1.457 -2.540 -0.070", "Re -2.928 0.008 -0.070", "Re -1.429 -0.825 -2.463", "Re 0.001 1.650 -2.463", "Re 1.430 -0.824 -2.463", "Re -2.666 -1.539 2.108", "Re 2.675 -1.541 2.108", "Re 0.003 3.087 2.108", "Re 0.001 -3.110 -2.271", "Re -2.693 1.556 -2.271", "Re 2.695 1.556 -2.274", "Re -0.002 -0.001 -4.551", "Re 0.001 1.595 4.466", "Re 1.381 -0.797 4.466", "Re -1.383 -0.799 4.468", "Re 4.137 2.389 -0.047", "Re 0.000 4.779 -0.048", "Re 4.138 -2.390 -0.048", "Re 1.374 -4.048 2.203", "Re -2.819 3.214 2.203", "Re -1.373 -4.051 2.202", "Re -4.195 0.837 2.202"], "at_the_reference": ["La 0.000 0.000 0.000", "Re 1.452 2.481 -0.006", "Re 2.875 0.017 -0.006", "Re 1.415 -2.507 -0.008", "Re -1.463 2.478 -0.008", "Re -1.427 -2.505 -0.008", "Re -2.883 0.017 -0.008", "Re 1.430 0.826 2.391", "Re 1.431 0.826 -2.396", "Re -0.013 -1.667 2.390", "Re -1.450 0.822 2.390", "Re -0.013 -1.666 -2.396", "Re -1.450 0.821 -2.396", "Re 2.696 -1.570 2.162", "Re -0.011 3.120 2.162", "Re 2.696 -1.569 -2.176", "Re -0.010 3.119 -2.176", "Re -2.723 -1.572 2.165", "Re -2.721 -1.571 -2.178", "Re -0.009 -0.005 4.483", "Re -0.007 -0.004 -4.493", "Re -0.008 4.771 -0.007", "Re 4.128 -2.392 -0.007", "Re 4.135 2.387 -0.007", "Re 2.788 3.194 -2.265", "Re 4.160 0.818 -2.265", "Re 1.361 -4.029 2.257", "Re -2.809 3.193 2.257", "Re 1.360 -4.028 -2.264", "Re -2.808 3.192 -2.264"]}, "notes_on_the_results": {"doubts": ["The two farthest sites differ by 0.042 eV, or 9% of the largest energy near the fault, so the reference is that uncertain."]}, "run_times": ["r²SCAN relaxation of the perfect crystal, in the DFT code (2 atoms): 23 s on 8 vCPUs (AMD EPYC).", "r²SCAN relaxation of a fault, with single points of it and of the perfect crystal, in the DFT code (12 atoms): 305 s on 16 vCPUs (AMD EPYC).", "a search of a guest's sites and forms on the learned potential PET-MAD (144 atoms): 68 s on 16 vCPUs (AMD EPYC).", "r²SCAN runs of the wide cell without a guest, in the DFT code, 2 runs (144 atoms): 262 to 672 s each on 16 vCPUs (AMD EPYC, AMD EPYC 9755).", "r²SCAN relaxation and single point of a guest at one site, in the DFT code, 5 runs (144 atoms): 2,940 to 10,217 s each on 16 vCPUs (AMD EPYC, Intel Xeon).", "PBEsol search for the perfect crystal's volume, in the DFT code (2 atoms): 11 s on 8 vCPUs (AMD EPYC).", "PBEsol single points on r²SCAN's structures, in the DFT code, 3 runs (144 atoms): 2,001 to 2,951 s each on 16 vCPUs (AMD EPYC 9755, Intel Xeon).", "RPBE search for the perfect crystal's volume, in the DFT code (2 atoms): 14 s on 8 vCPUs (AMD EPYC).", "RPBE single points on r²SCAN's structures, in the DFT code, 3 runs (144 atoms): 1,227 to 1,966 s each on 16 vCPUs (AMD EPYC 9755, Intel Xeon 6975P-C)."]}